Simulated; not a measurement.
{"molecule": "BI", "what": "The cross section and rate for the ionisation of boron monoiodide by electrons, with its polarisability, in the gas", "formula": "BI", "about": "Each species is calculated as one molecule in vacuum, in its lowest form found. Molecules are chosen to fill series, and some have never been made.", "series": ["The ions of MI, in the gas", "The ions of BX, in the gas", "The ions of BHₙI, in the gas", "The ions of BMeₙI, in the gas", "The ions of BFₙI, in the gas", "The ions of BClₙI, in the gas", "The ions of BBrₙI, in the gas", "The ions of BIₙ, in the gas"], "method": {"structure": "The lowest form found of the neutral, a singlet, from starts that the learned potential OrbMol-v2 proposed. It was relaxed in ωB97X-D3(BJ), in PySCF.", "cross_section": "The binary-encounter-Bethe (BEB) model of Kim and Rudd (Phys. Rev. A 50, 3954), a formula with no fitted constant, on the binding and kinetic energies of Hartree–Fock orbitals from PySCF 2.15.1. Those are in def2-TZVP. The level with the largest share (97%) of the orbital that ωB97X-D3(BJ)'s ion lacks is moved to ωB97M-V's vertical ionisation energy, as is any that lies above that, and the others keep Hartree–Fock's energies, which are often too deep. The rates depend strongly on those levels, so they're rougher than the peak. It's the total over all the ions that a collision gives, but leaves out excitation followed by autoionisation. Orbitals of like energies are listed together. Atoms beyond Ne have that basis uncontracted, and SBKJC core potentials, after Huo and Kim (Chem. Phys. Lett. 319, 576). Ionisation from those cores is left out.", "on_G₀W₀'s_levels": "The same sum, on ωB97X-D3(BJ)'s orbitals in that basis, with their binding energies from PySCF's G₀W₀ (density-fitted, by analytic continuation), and with no level moved. Each estimates a band of the photoelectron spectrum, without spin–orbit coupling, though beyond about 20 eV a real band often breaks up into satellites. Levels that DFT puts deeper than 40 eV only keep DFT's energies, and are marked so. A level's make-up is Löwdin's, in the free atoms' orbitals.", "dipole_and_polarisability": "ωB97M-V without its VV10 term, in PySCF, with all electrons in x2c-TZVPPall and diffuse functions. The polarisability is the electronic part alone, from the dipole in small static fields."}, "checks_against_measurements": ["On 13 measured peak cross sections of main-group molecules (etchants, CO2 and halides of Si, Ga, Ge and Sn), BEB on Hartree–Fock's levels is off by a mean of 1.54 Å² (20.6%), and it misses the limits that were set beforehand (20% in values, 50% in their differences, and 85% of those with the right sign). Its mean signed error is -9.8%, and its largest is 3.71 Å². Its differences between related molecules are 38% off, and 10 of the 11 that are clearly not zero have the right sign. On those 13, BEB on G₀W₀'s levels is off by 22.7%, and misses the limits too. On 7 more (alcohols, oxides of nitrogen and C2H2), which are too few to judge, the two are off by 12.5% and 20.6%, or 16.1% and 19.5% with a rough value for SiMe4.", "The rates, and the cross sections away from the peak, aren't checked.", "On 240 measured photoelectron bands up to 20 eV, of 50 small closed-shell molecules with no metal (matched in order), G₀W₀ is off by a mean of 0.24 eV (1.6%) and at most 1.0 eV, which passes the limit of 3% that was set beforehand. On 58 measured first bands of closed shells, many with heavy atoms, G₀W₀ is off by a mean of 0.15 eV (1.3%) and at most 0.5 eV, which passes the limit of 3% that was set beforehand. Radicals' aren't checked.", "On 16 measured polarisabilities (of hydrides, halides, three metallocenes and OsO4), ωB97M-V is off by a mean of 0.31 Å³ (3.6%), which passes the limit of 6% that was set beforehand, as do its trends. It had no case like this one, so this counts as unchecked."], "vertical_ionisation_energy_eV": {"ωB97M-V": 9.48, "PBE0-D3(BJ)": 9.26, "r²SCAN-D4": 9.1, "B2GP-PLYP-D3(BJ)": 9.25, "CCSD(T)": 9.41}, "Hartree–Fock_orbitals_[binding_eV,kinetic_eV,electrons]": [[9.8, 21.2, 2, "moved to the ionisation energy"], [11.1, 12.7, 4], [15.9, 21.5, 2], [25.5, 11.4, 2], [210.4, 297.4, 2]], "BEB_cross_section_Å²": {"10 eV": 0.0971, "12 eV": 0.748, "15 eV": 2.17, "20 eV": 4.08, "30 eV": 6.16, "50 eV": 7.3, "70 eV": 7.19, "100 eV": 6.57, "200 eV": 4.76, "500 eV": 2.61, "1000 eV": 1.54}, "its_peak": {"eV": 55, "Å²": 7.33}, "BEB_rate_coefficient_for_Maxwellian_electrons_m³_per_s": {"kT = 2 eV": {"value": 3.7e-16, "with_the_methods'_highest_and_lowest_ionisation_energies": [3.7e-16, 4.2e-16]}, "kT = 3 eV": {"value": 2.7e-15, "with_the_methods'_highest_and_lowest_ionisation_energies": [2.7e-15, 2.9e-15]}, "kT = 5 eV": {"value": 1.5e-14, "with_the_methods'_highest_and_lowest_ionisation_energies": [1.5e-14, 1.6e-14]}, "kT = 10 eV": {"value": 6.6e-14, "with_the_methods'_highest_and_lowest_ionisation_energies": [6.6e-14, 6.8e-14]}}, "on_G₀W₀'s_levels": {"G₀W₀_levels_[binding_eV,kinetic_eV,electrons,make-up]": [[9.6, 22.2, 2, "40% B 2s, 32% B 2p"], [11.1, 13.0, 4, "89% I 5p"], [15.1, 22.2, 2, "46% I 5p, 41% B 2s"], [22.3, 11.6, 2, "78% I 5s"], [189.7, 296.7, 2, "100% B 1s", "DFT's"]], "BEB_cross_section_Å²": {"10 eV": 0.0715, "12 eV": 0.723, "15 eV": 2.13, "20 eV": 4.1, "30 eV": 6.3, "50 eV": 7.48, "70 eV": 7.36, "100 eV": 6.73, "200 eV": 4.88, "500 eV": 2.68, "1000 eV": 1.58}, "its_peak": {"eV": 55, "Å²": 7.51}, "BEB_rate_coefficient_for_Maxwellian_electrons_m³_per_s": {"kT = 2 eV": 3.5e-16, "kT = 3 eV": 2.6e-15, "kT = 5 eV": 1.5e-14, "kT = 10 eV": 6.6e-14}, "agreement": "Its first level, at 9.59 eV, is 1% above ωB97M-V's vertical ionisation energy without its spin–orbit shift. Its peak is 2% above that on Hartree–Fock's levels, and its rate at kT = 3 eV is 1% below theirs."}, "in_ωB97M-V": {"dipole_moment_D": 1.33, "mean_polarisability_Å³": 8.13}, "atoms_in_ωB97X-D3(BJ)_Å": "B 0.000 0.000 0.000; I -0.977 1.174 1.467", "run_times": ["ωB97X-D3(BJ) relaxations of a neutral species, with its vibrations, and its single points in four functionals and with spin–orbit coupling, and its ions at that structure, its Hartree–Fock orbitals and its dipole in small fields, in PySCF (2 atoms): 70 s on 4 vCPUs (AMD EPYC).", "ωB97X-D3(BJ) single points of a neutral and its cation, with the neutral's Hartree–Fock orbitals and G0W0 levels, in PySCF (2 atoms): 10 s on 4 vCPUs (AMD EPYC)."]}